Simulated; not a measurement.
{"formula": "La3HfN4", "space_group": "Cmmm", "property": "optical response and colour of a metal", "method": {"name": "r²SCAN", "program": "dft", "known_error": "In our tests on 21 metals, its reflectance near 633 nm missed the measured one by 4 percentage points in the median, but by 19 to 28 in copper, TiN and AuAl₂, and in an earlier test by 38 in VN."}, "notes": ["The spectrum is that of independent particles, without local fields or spin–orbit coupling. The free electrons' damping isn't calculated, but taken as 0.1 eV. The transitions between bands are smeared by 0.1 eV, and their lifetimes, which would smooth peaks and dips, are left out.", "A reflectance is a flat surface's at normal incidence, and the colour is that of its mirror reflection in daylight. They and ε are means over polarisations. The film is free-standing and has that mean ε, and the sunlight is AM1.5G. The sphere is far smaller than the wavelength, and a value for a range is a mean over photon energy.", "r²SCAN misplaces the f levels of La, so the transitions from or to them are unreliable.", "The lowest plasmon is taken as the first energy at which ε₁ rises through zero with an ε₂ under 2, or under 5 if that zero is sharp. The strongest peak of energy loss can lie far higher."], "caution": "Some of these results are doubtful; see the notes after them.", "values": {"unscreened_plasma_energy_of_free_electrons_eV": 3.98, "least_unscreened_plasma_energy_over_polarisations_eV": 3.77, "polarisation_of_plasmon_and_onset": "none, as they are those of the mean ε", "lowest_plasmon_eV": 1.33, "interband_onset_eV": null, "width_of_clear_window_above_plasmon_eV": 0.01, "reflectance_percent": {"450 nm": 23, "550 nm": 22, "633 nm": 18, "650 nm": 17}, "permittivity_at_633_nm": {"ε1": 4.7, "ε2": 2.8}, "interband_ε2": {"0.5 eV": 6.3, "0.75 eV": 3.3, "1 eV": 0.94, "1.25 eV": 0.68, "1.5 eV": 1.8, "2 eV": 2.6, "3 eV": 4.0, "5 eV": 5.4}, "colour_CIELAB": {"L*": 53, "a*": -4, "b*": -4, "C*": 6}, "sunlight_absorbed_by_an_opaque_piece_percent": 64, "daylight_through_a_10_nm_film_percent": 68, "width_of_hyperbolic_range_eV": 0.0, "absorption_of_a_small_sphere_in_water_um2_per_um3": {"400 to 700 nm": 10, "700 to 1350 nm": 20}, "mean_interband_ε2_from_800_to_2500_nm": 2.1}, "structure": {"cell": {"a": 7.225, "b": 10.203, "c": 3.551}, "sites": [["La", "2a", 0, 0, 0], ["La", "4f", 0.25, 0.25, 0.5], ["Hf", "2b", 0.5, 0, 0], ["N", "4h", 0.2797, 0, 0.5], ["N", "4i", 0, 0.2785, 0]], "relaxed_in": "r²SCAN", "starting_structure": "a guess, made by putting other elements into a known structure and scaling its cell"}, "ground_state": {"method": "r²SCAN", "program": "dft", "energy_above_hull_meV_per_atom": 80, "magnetic_order": "none"}, "notes_on_the_results": {"notes": ["The free electrons' plasma energy is 3.98 eV (4.1 along a, 3.8 along b and 4.1 along c). With the transitions between bands, the lowest plasmon lies at 1.33 eV, where the mean ε₁ rises through zero and ε₂, with the free electrons' part, is 1.6. By axis, the lowest plasmons are: 1.35 eV along a, 1.27 eV along b and 1.36 eV along c.", "Up to 8 eV, the mean ε₂ of the transitions between bands has local peaks of 7.9 at 0.4 eV and 8.0 at 5.8 eV. It is already over 1 at 0.3 eV, the lowest energy that is looked at, so no onset is given. But it falls under 1 higher up. Counting only energies below 5 eV, it stays there longest from 0.99 eV, and that stretch ends at 1.34 eV. It stays under 1 from the plasmon up to 1.34 eV, which is a clear window of 0.01 eV, less than the transitions are smeared by.", "Between 0.5 and 5 eV, a small sphere of it in water absorbs with its most prominent peak at 1.19 eV, where its cross-section for each volume is 74 μm² per μm³ and ε is −3.4 + 1.2i for the polarisation that absorbs most. The sphere's plasmon needs ε₁ near −3.5 and a small ε₂.", "From 1.28 eV to 1.36 eV, ε₁ is negative for one polarisation and positive for another. But to count as hyperbolic it has to be larger in size than ε₂ in both, and no such range is 0.05 eV wide. Within that stretch it comes nearest at 1.32 eV, where ε is −0.53 + 1.3i along a, 0.87 + 1.9i along b and −0.71 + 1.6i along c."]}, "run_times": {"this_property": ["r²SCAN single point with independent-particle optics (8 atoms, 432 k-points, 216-point k-mesh for the optics, 122 bands, k·p interpolation between the k-points): 67 s on 4 vCPUs (AMD EPYC)."]}}